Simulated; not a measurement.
{"formula": "Ce4RhBr5", "space_group": "C2/m", "property": "Bader charges", "method": {"name": "r²SCAN+U (U = 1 eV on Ce), with Bader's analysis of the density", "program": "our DFT code", "known_error": "In our tests on over 100 crystals, our DFT code's and VASP's mean charges of an element differed by 0.01 e in the median, and by about 0.3 e at most, in perchlorates, where our DFT code's match a calculation with all the electrons."}, "notes": ["Sites are numbered by element in the order of the structure's list, and are given only where an element's atoms differ by 0.05 e or more.", "A Bader charge is not an oxidation state: in a salt it's usually smaller, and in an alloy it also counts how the atoms share the space.", "Our own script averages the atoms' charges, and gives any maximum of the density on a bond between two like atoms of a non-metal or metalloid to those atoms.", "Electrons between the atoms, as in an electride, count as an atom's unless the density has a maximum there.", "The remaining notes are on the crystal's structure and ground state.", "r²SCAN+U can choose the wrong magnetic order, or give one to a crystal that really has none."], "caution": "The crystal's structure or ground state is in some doubt; see the notes after the results.", "values": {"mean_charges_e": {"Ce": 1.44, "Rh": -1.96, "Br": -0.76}, "charges_of_unlike_sites_e": {"Ce1": 1.37, "Ce2": 1.51, "Br1": -0.77, "Br2": -0.73, "Br3": -0.78}, "mean_basin_volumes_Å3": {"Ce": 24.0, "Rh": 32.6, "Br": 37.8}}, "structure": {"cell": {"a": 18.615, "b": 3.999, "c": 8.788, "beta": 100.17}, "sites": [["Ce", "4i", 0.1696, 0, 0.0572], ["Ce", "4i", 0.4964, 0, 0.7806], ["Rh", "2a", 0, 0, 0], ["Br", "2c", 0, 0, 0.5], ["Br", "4i", 0.3326, 0, 0.6803], ["Br", "4i", 0.337, 0, 0.2143]], "relaxed_in": "r²SCAN+U (U = 1 eV on Ce)", "starting_structure": "a calculated one from the Alexandria database"}, "ground_state": {"method": "r²SCAN+U", "program": "our DFT code", "energy_above_hull_meV_per_atom": 29, "magnetic_order": "ferrimagnetic"}, "notes_on_the_results": {"notes": ["The remaining notes are on the crystal's structure and ground state.", "Relaxing the crystal in its magnetic order failed or led to another order, so its structure is not its own minimum.", "The crystal comes out as a metal with its U, which suits insulators: a U favours moments, and an order of charges or orbitals that would open a gap can be missed."]}, "run_times": {"this_property": ["Our DFT code, r²SCAN+U single point with Bader charges (10 atoms, 360 k-points, spin-polarised): 11 min on 16 vCPUs (Intel Xeon)."]}}